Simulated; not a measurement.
{"formula": "Al2(CN2)3", "space_group": "R-3c", "property": "relaxed structure and formation energy", "method": {"name": "r²SCAN", "program": "dft", "known_error": "On compounds other than oxides and halides in our tests, it missed measured formation enthalpies by 0.06 eV per atom and volumes by 1.6% on average. Its competing phases and elements may have used any of our builds. Put on one zero, their energies agreed within 0.13 meV per atom in nine of ten, but about one magnetic run in fifty ended in another state."}, "notes": ["A learned potential took the relaxation's first steps, and DFT finished it. No distortion of lower symmetry was looked for, except any that an order of spins or orbitals brings, so the crystal may be unstable against one.", "The hull is built from a list of measured and predicted phases of these elements, in the same method. Most of those were relaxed by a learned potential and then loosely by DFT, which in a few left the potential's cell as it was.", "The formation energy is relative to fcc Al, graphite and N₂ molecules.", "Our list of phases has no other structure of this formula, so none was compared.", "The relaxed crystal is itself among the listed phases, one from the Materials Project.", "The gap in r²SCAN is typically 20 to 30% too narrow, by our tests."], "values": {"formation_energy_eV_per_atom": -0.529, "energy_above_hull_meV_per_atom": 70, "cohesive_energy_eV_per_atom": 5.87, "band_gap_eV": 3.41, "gap_is_direct": false, "least_direct_gap_eV": 3.44, "density_g_per_cm3": 2.47, "volume_Å3_per_atom": 10.62, "magnetic_order": "none", "dimensions_of_bonding": 3, "is_polar": false, "nearest_neighbours_Å": {"C–N": 1.22, "Al–N": 1.98}, "neighbours": {"Al": "6 N (3 at 1.98 and 3 at 2.04 Å) [AlN₆ octahedron, angles 78 to 98°]", "C": "2 N at 1.22 Å (177° apart)", "N": "1 C at 1.22 Å and 2 Al at 1.98 and 2.04 Å"}, "shortest_distances_of_other_pairs_Å": {"Al–Al": 3.14}, "lowest_mixture_of_other_formulas": [{"formula": "N2", "space_group": "Pa-3", "share_of_atoms": 0.364, "formation_energy_eV_per_atom": -0.016, "structure_is_from": "the Materials Project"}, {"formula": "AlN", "space_group": "P6_3mc", "share_of_atoms": 0.364, "formation_energy_eV_per_atom": -1.631, "structure_is_from": "the Materials Project"}, {"formula": "C", "share_of_atoms": 0.273}], "energy_above_that_mixture_meV_per_atom": 70}, "structure": {"cell": {"a": 5.429, "c": 27.472}, "sites": [["Al", "12c", 0, 0, 0.1652], ["C", "18e", 0.3137, 0, 0.25], ["N", "36f", 0.001, 0.3874, 0.54]], "relaxed_in": "r²SCAN", "before_relaxation": {"source": "a calculated one from the Alexandria database", "space_group": "R-3c", "cell": {"a": 5.493, "c": 27.659}, "sites": [["Al", "12c", 0, 0, 0.165], ["C", "18e", 0.3121, 0, 0.25], ["N", "36f", 0.0008, 0.3901, 0.54]]}}, "notes_on_the_results": {"notes": ["Through its 6 N, Al shares edges with 3 Al. That count leaves out C.", "No moments survive from a start with parallel spins.", "The band gap is indirect, from a point near k = (0.07, 0.07, 0) to Γ. At their nearest, the two edges' k-points lie 0.16 Å⁻¹ apart. The least direct gap lies at Γ. Here k is in the reciprocal axes of the conventional cell."]}, "run_times": {"relaxation_and_ground_state": ["The learned potential PET-MAD, first guess at the structure, which DFT may not use (22 atoms): 15 s on 4 vCPUs (AMD EPYC).", "r²SCAN single point, 2 runs (22 atoms): 9 s (49 k-points, spin-polarised) and 11 s (196 k-points) on 4 vCPUs (AMD EPYC).", "r²SCAN relaxation (22 atoms, 49 k-points, 6 steps): 11 s on 4 vCPUs (AMD EPYC).", "r²SCAN single point with band energies, 3 runs (22 atoms, 49 k-points): from 6 s (bands at 8 k-points) to 11 s (bands at 35 k-points) on 4 vCPUs (AMD EPYC), summing to 25 s.", "Together these used 4.7 vCPU-minutes."]}}